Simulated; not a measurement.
{"material": "amorphous SiO₂/largely crystalline HfO₂ with an oxide layer of 75% Ba and 25% Ge", "family": "dipole layers between amorphous silica and largely crystalline hafnia", "design": {"dopant": "Ba", "codopant": "Ge", "share": 25}, "added_cations_1e14_per_cm2": {"Ba": 5.44, "Ge": 1.81}, "method": "Learned potentials made this structure. NEP89 quenched the two films, and PET-MAD relaxed them, and then, with every mass set to 25 u, melted the middle of the stack at 5000 K, held it at 3200 K for 4.5 ps, cooled it to 1400 K in 9 ps and then to 100 K, and relaxed it. r²SCAN at 500 eV (PAW, Γ point, dipole correction) then relaxed it for up to 12 steps, towards 0.12 eV/Å. Atoms tagged 0 stayed where the potentials put them, and those tagged 2 moved as one body. The undoped stacks' and crystalline oxides' values were calculated beforehand in the DFT code, with the same PAW files. A threshold shift is the vacuum step of a blank, which is the same stack with a layer of HfO₂, less this stack's.", "check_against_measurements": "This method missed its check: for six elements, differences between mean shifts were 0.32 V off, where 0.25 was allowed and predicting no change gives 0.44. That supports a large change's direction, and not its size. The other quantities are unchecked. No measured shift was compared for Ba. No measured shift was compared for Ge.", "limits": "There is no silicon channel, gate metal or fixed charge, and the layer was put at the interface by hand. The potentials have no explicit long-range electrostatics. PET-MAD's energies favour large dipoles more than r²SCAN's do, so it probably exaggerates differences between layers. The slab's free faces can set its gap. The melt's height is fixed by an assumed volume for each oxide, which the added thickness mostly repeats.", "note": "This is one small glass. Its step scatters from glass to glass by 0.6 to 1.2 V, depending on the layer, so only the mean of many is a prediction. A state's shares are as the DFT code divides it among the atoms, and another division would give other shares.", "zero_of_the_shifts": "The blank only adds HfO₂ to HfO₂, which should shift nothing, yet its vacuum step lies 0.26 ± 0.05 V from that of the stack with no layer, for an unknown cause. So the zero of these shifts is unsure by about that much, and those from the blank were mostly more negative than the measured ones.", "threshold_shift_of_all_cells_V": {"mean": -1.152, "standard_error": 0.093, "cells": 126, "mean_from_the_stack_with_no_layer": -0.889}, "r2SCAN": {"vacuum_step_hafnia_less_silica_eV": -1.409, "slab_gap_eV": 3.987, "highest_filled_state_shares": {"O": 0.93, "Si": 0.0, "Hf": 0.02, "Ba": 0.04, "Ge": 0.01}, "lowest_empty_state_shares": {"O": 0.4, "Si": 0.0, "Hf": 0.6, "Ba": 0.0, "Ge": 0.0}, "threshold_shift_V": -0.184, "largest_force_left_eV_per_angstrom": 0.076, "dopants": {"Ba": {"effective_coordination_number": 5.41, "oxygen_bond_angstrom": 2.748, "share_of_its_oxygens_on_Si": 0.57, "share_of_its_oxygens_on_Hf": 0.46}, "Ge": {"effective_coordination_number": 4.02, "oxygen_bond_angstrom": 1.769, "share_of_its_oxygens_on_Si": 0.33, "share_of_its_oxygens_on_Hf": 0.56}}, "Si_O_Si_bridges": 42, "oxygens_on_one_Si": 12, "O_O_bonds": 0}, "structure_from_the_learned_potentials": {"cell_angstrom": [10.5, 10.5, 29.0], "elements": "O O O Si O Si O Si O O O Si Si O Si O Si O O Si O O O Si Si O O O Si Si O Si O Si O Si O Si O Si O O Si O Si O O O O Si O O O O O O O O O O Si O Si O Si O O O O O Si O O O O O Hf O Hf Hf Hf Hf O O O O Hf O O Hf O O Hf O O Hf O O Hf O O O Hf O O O O Hf O Hf Hf O O O Hf O Hf O Hf O Hf O O Hf O O O O O O O O O O Hf Hf O Hf O Hf O O Hf O O O Ba O Ba Ge Ba Ba O O Ge O O O O Ba Ba O", "tags": "000101100101110000010110110111000110101010011011010010101100001101010001111121112211212122222212221121112121221222111212111222212112112122122112111111111111111111", "positions_angstrom": [[5.747, 2.725, 7.377], [1.735, 3.892, 5.409], [0.318, 4.396, 7.555], [6.078, 3.271, 8.886], [6.294, 5.914, 7.237], [4.88, 4.61, 11.316], [1.941, 3.771, 9.498], [0.259, 4.372, 5.928], [9.318, 0.576, 5.147], [0.944, 0.502, 13.791], [5.131, 6.697, 5.142], [9.709, 9.576, 10.366], [0.784, 4.843, 9.046], [1.11, 3.069, 11.893], [8.843, 1.992, 5.807], [10.344, 5.91, 5.525], [7.461, 5.685, 8.339], [9.013, 8.357, 5.787], [1.593, 8.544, 7.511], [6.969, 8.086, 10.281], [6.5, 4.325, 5.186], [5.635, 8.791, 9.642], [8.134, 5.365, 12.599], [5.953, 2.95, 5.788], [1.596, 7.939, 9.001], [7.049, 7.863, 11.922], [3.918, 0.04, 8.374], [10.093, 4.891, 10.096], [0.713, 4.164, 15.689], [4.262, 8.938, 8.761], [9.634, 3.344, 5.317], [9.035, 6.769, 5.989], [1.346, 0.962, 8.179], [2.395, 3.294, 11.004], [5.588, 0.689, 12.271], [6.416, 5.857, 5.608], [9.918, 9.653, 11.961], [2.049, 9.017, 6.028], [6.115, 2.01, 9.92], [10.226, 0.905, 8.21], [7.174, 6.608, 9.636], [4.352, 7.884, 7.48], [3.193, 3.701, 6.137], [1.49, 6.34, 8.999], [6.914, 6.399, 12.752], [0.735, 9.336, 5.171], [3.007, 8.413, 9.658], [1.003, 5.335, 14.647], [9.304, 1.963, 7.376], [5.164, 1.87, 11.33], [8.743, 6.346, 7.562], [9.842, 10.011, 7.483], [2.058, 4.005, 16.607], [4.4, 3.028, 5.224], [8.229, 9.064, 9.98], [3.531, 5.275, 6.618], [5.165, 4.394, 9.691], [3.568, 2.102, 10.916], [7.236, 1.981, 5.472], [2.794, 10.474, 6.136], [9.833, 9.723, 5.883], [7.792, 6.409, 5.034], [10.249, 1.301, 14.628], [5.505, 5.899, 12.032], [3.943, 6.858, 6.244], [9.804, 0.64, 9.771], [7.516, 4.09, 8.656], [0.348, 8.567, 9.827], [2.828, 7.73, 5.431], [3.059, 2.506, 7.259], [2.815, 0.906, 7.489], [8.896, 1.688, 13.842], [1.704, 0.061, 19.641], [0.42, 2.651, 18.371], [9.827, 4.429, 16.571], [6.829, 5.705, 17.022], [0.409, 5.65, 23.536], [6.974, 8.259, 18.063], [5.598, 4.249, 18.073], [0.243, 1.359, 19.882], [2.16, 8.314, 22.431], [7.408, 5.651, 23.536], [1.827, 9.056, 16.362], [0.299, 8.175, 18.16], [7.41, 6.903, 21.952], [5.934, 0.434, 19.295], [9.158, 8.314, 22.434], [5.602, 2.787, 20.299], [7.407, 4.179, 22.148], [5.656, 3.063, 22.438], [0.408, 9.429, 22.148], [9.157, 4.503, 23.963], [7.41, 0.398, 23.542], [7.406, 1.652, 21.96], [7.484, 3.212, 18.326], [0.409, 0.397, 23.542], [5.663, 9.751, 23.964], [2.159, 4.501, 23.966], [10.23, 8.874, 16.206], [9.007, 0.532, 19.467], [7.411, 9.432, 22.145], [5.627, 8.183, 20.386], [7.354, 7.215, 19.722], [3.988, 2.745, 18.272], [5.654, 1.695, 23.914], [8.438, 8.007, 15.949], [2.157, 6.943, 23.904], [0.159, 7.001, 19.777], [5.658, 6.946, 23.906], [3.907, 5.65, 23.534], [2.209, 3.873, 18.59], [3.905, 4.177, 22.146], [9.156, 9.749, 23.966], [9.16, 1.693, 23.914], [9.401, 4.1, 18.532], [9.107, 8.151, 20.384], [2.248, 9.118, 18.339], [2.156, 1.691, 23.917], [5.483, 9.663, 17.614], [5.656, 4.505, 23.96], [4.064, 1.435, 19.747], [5.308, 3.75, 16.219], [0.77, 5.162, 19.17], [2.156, 3.06, 22.441], [0.408, 6.902, 21.951], [3.909, 6.903, 21.951], [2.161, 9.748, 23.961], [3.683, 5.265, 18.656], [9.161, 6.944, 23.908], [5.848, 0.416, 16.198], [2.153, 7.761, 20.118], [0.408, 1.65, 21.959], [2.273, 2.684, 20.293], [3.978, 8.072, 18.219], [9.156, 3.062, 22.44], [4.169, 6.859, 19.809], [3.906, 1.651, 21.959], [5.661, 8.314, 22.432], [8.88, 5.887, 19.265], [3.911, 0.398, 23.542], [3.913, 9.43, 22.148], [9.186, 2.976, 20.336], [7.429, 1.711, 19.808], [0.408, 4.177, 22.149], [10.414, 8.365, 14.301], [9.851, 0.278, 15.87], [9.108, 2.89, 11.346], [6.624, 6.623, 14.336], [3.18, 7.184, 14.923], [0.775, 9.378, 13.142], [7.064, 10.031, 14.003], [3.738, 1.853, 15.735], [0.535, 2.641, 15.099], [5.558, 3.32, 12.075], [6.882, 7.274, 16.261], [5.467, 8.282, 15.951], [3.276, 4.617, 11.571], [5.94, 5.752, 19.597], [3.687, 0.126, 18.089], [7.526, 3.992, 15.01], [0.323, 6.073, 12.329], [2.085, 8.352, 12.765]]}, "structure_after_r2SCAN": {"cell_angstrom": [10.5, 10.5, 29.0], "elements": "O O O Si O Si O Si O O O Si Si O Si O Si O O Si O O O Si Si O O O Si Si O Si O Si O Si O Si O Si O O Si O Si O O O O Si O O O O O O O O O O Si O Si O Si O O O O O Si O O O O O Hf O Hf Hf Hf Hf O O O O Hf O O Hf O O Hf O O Hf O O Hf O O O Hf O O O O Hf O Hf Hf O O O Hf O Hf O Hf O Hf O O Hf O O O O O O O O O O Hf Hf O Hf O Hf O O Hf O O O Ba O Ba Ge Ba Ba O O Ge O O O O Ba Ba O", "tags": "000101100101110000010110110111000110101010011011010010101100001101010001111121112211212122222212221121112121221222111212111222212112112122122112111111111111111111", "positions_angstrom": [[5.747, 2.725, 7.377], [1.735, 3.892, 5.409], [0.318, 4.396, 7.555], [6.069, 3.289, 8.864], [6.294, 5.914, 7.237], [4.701, 4.594, 11.203], [1.8, 3.74, 9.47], [0.259, 4.372, 5.928], [9.318, 0.576, 5.147], [0.446, 0.648, 13.882], [5.131, 6.697, 5.142], [9.647, 9.615, 10.304], [0.715, 4.874, 9.051], [1.081, 2.745, 11.826], [8.843, 1.992, 5.807], [10.344, 5.91, 5.525], [7.461, 5.685, 8.339], [9.013, 8.357, 5.787], [1.593, 8.544, 7.511], [6.909, 8.1, 10.23], [6.5, 4.325, 5.186], [5.6, 8.808, 9.604], [7.744, 5.362, 12.559], [5.953, 2.95, 5.788], [1.566, 7.949, 9.004], [6.907, 7.885, 11.87], [3.918, 0.04, 8.374], [9.997, 4.958, 10.071], [-0.073, 4.402, 15.349], [4.224, 8.942, 8.749], [9.634, 3.344, 5.317], [9.035, 6.769, 5.989], [1.346, 0.962, 8.179], [2.284, 3.194, 10.929], [5.377, 0.644, 12.085], [6.416, 5.857, 5.608], [9.763, 9.718, 11.89], [2.049, 9.017, 6.028], [6.13, 2.034, 9.89], [10.226, 0.905, 8.21], [7.161, 6.61, 9.63], [4.352, 7.884, 7.48], [3.193, 3.701, 6.137], [1.448, 6.355, 9.0], [6.563, 6.432, 12.646], [0.735, 9.336, 5.171], [2.977, 8.418, 9.657], [0.182, 5.404, 14.148], [9.304, 1.963, 7.376], [5.067, 1.879, 11.194], [8.743, 6.346, 7.562], [9.842, 10.011, 7.483], [1.281, 4.479, 16.267], [4.4, 3.028, 5.224], [8.192, 9.038, 9.915], [3.531, 5.275, 6.618], [5.08, 4.381, 9.6], [3.516, 2.096, 10.691], [7.236, 1.981, 5.472], [2.794, 10.474, 6.136], [9.833, 9.723, 5.883], [7.792, 6.409, 5.034], [9.642, 1.43, 14.548], [5.228, 5.974, 11.813], [3.943, 6.858, 6.244], [9.749, 0.669, 9.741], [7.516, 4.09, 8.656], [0.306, 8.596, 9.81], [2.828, 7.73, 5.431], [3.059, 2.506, 7.259], [2.815, 0.906, 7.489], [8.365, 1.758, 13.638], [1.051, 0.439, 19.323], [-0.365, 2.928, 17.991], [9.033, 4.68, 16.202], [6.139, 5.877, 16.876], [-0.405, 5.926, 23.175], [6.254, 8.526, 17.772], [4.8, 4.437, 17.842], [-0.518, 1.665, 19.529], [1.346, 8.591, 22.071], [6.594, 5.927, 23.175], [1.089, 9.249, 16.125], [-0.45, 8.452, 17.935], [6.596, 7.179, 21.592], [5.135, 0.683, 18.945], [8.344, 8.59, 22.074], [4.791, 3.064, 19.887], [6.593, 4.455, 21.788], [4.842, 3.34, 22.078], [-0.406, 9.706, 21.788], [8.343, 4.779, 23.603], [6.596, 0.675, 23.181], [6.592, 1.929, 21.6], [6.719, 3.387, 17.948], [-0.405, 0.674, 23.182], [4.849, 10.028, 23.603], [1.344, 4.777, 23.605], [9.507, 9.051, 16.038], [8.258, 0.798, 19.146], [6.597, 9.708, 21.784], [4.812, 8.44, 20.02], [6.561, 7.436, 19.384], [3.103, 2.943, 17.91], [4.839, 1.971, 23.554], [7.771, 8.137, 15.737], [1.343, 7.219, 23.543], [-0.648, 7.234, 19.485], [4.844, 7.222, 23.545], [3.093, 5.927, 23.174], [1.402, 4.155, 18.243], [3.091, 4.454, 21.785], [8.342, 10.026, 23.606], [8.346, 1.969, 23.554], [8.587, 4.366, 18.167], [8.293, 8.403, 20.038], [1.514, 9.371, 18.065], [1.342, 1.967, 23.556], [4.741, 9.846, 17.265], [4.842, 4.781, 23.6], [3.219, 1.641, 19.369], [4.48, 4.028, 15.964], [-0.033, 5.438, 18.804], [1.342, 3.337, 22.08], [-0.406, 7.178, 21.59], [3.095, 7.18, 21.59], [1.347, 10.025, 23.601], [2.902, 5.495, 18.343], [8.347, 7.22, 23.547], [5.114, 0.612, 15.871], [1.379, 8.049, 19.816], [-0.406, 1.927, 21.598], [1.433, 3.006, 19.965], [3.191, 8.256, 17.839], [8.342, 3.339, 22.079], [3.38, 7.095, 19.485], [3.091, 1.928, 21.598], [4.847, 8.591, 22.071], [8.101, 6.122, 18.976], [3.097, 0.674, 23.181], [3.099, 9.707, 21.787], [8.402, 3.25, 19.972], [6.642, 1.926, 19.447], [-0.406, 4.454, 21.788], [9.819, 8.514, 14.166], [9.119, 0.469, 15.776], [9.084, 2.912, 11.349], [6.121, 6.64, 14.19], [2.522, 7.073, 15.007], [0.44, 9.517, 13.241], [6.574, 10.082, 13.914], [2.899, 2.056, 15.386], [-0.113, 2.799, 14.984], [5.405, 3.328, 11.999], [6.22, 7.364, 15.968], [4.825, 8.397, 15.642], [3.12, 4.522, 11.513], [5.122, 5.977, 19.327], [2.948, 0.325, 17.719], [6.745, 3.916, 14.793], [-0.455, 6.576, 12.096], [1.784, 8.529, 12.966]]}, "run_times": ["melt and quench of 2 cells with the learned potential PET-MAD, 64 runs (162 atoms): 2,371 to 5,927 s each on 4 vCPUs (AMD EPYC, Intel Xeon).", "r²SCAN relaxation, 126 runs (162 atoms): 121 to 983 s each on 16 vCPUs (AMD EPYC, Intel Xeon).", "HSE06 single point, 4 runs (162 atoms): 377 to 1,024 s each on 16 vCPUs (AMD EPYC, Intel Xeon).", "r²SCAN relaxation (162 atoms): 635 s on 16 vCPUs (AMD EPYC)."]}